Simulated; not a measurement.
{"material": "amorphous SiO₂/largely crystalline HfO₂ with an oxide layer of 50% Sr and 50% Zr, at 10.9×10¹⁴ cations/cm²", "family": "thinner and thicker dipole layers between amorphous silica and largely crystalline hafnia", "design": {"dopant": "Zr", "codopant": "Sr", "share": 50, "cations": 12}, "added_cations_1e14_per_cm2": {"Sr": 5.44, "Zr": 5.44}, "method": "Learned potentials made this structure. NEP89 quenched the two films, and PET-MAD relaxed them, and then, with every mass set to 25 u, melted the middle of the stack at 5000 K, held it at 3200 K for 4.5 ps, cooled it to 1400 K in 9 ps and then to 100 K, and relaxed it. r²SCAN at 500 eV (PAW, Γ point, dipole correction) then relaxed it for up to 12 steps, towards 0.12 eV/Å. Atoms tagged 0 stayed where the potentials put them, and those tagged 2 moved as one body. The undoped stacks' and crystalline oxides' values were calculated beforehand in the DFT code, with the same PAW files. A threshold shift is the vacuum step of a blank, which is the same stack with a layer of HfO₂, less this stack's. The blank's layer has as many cations as this one. What HSE06 adds to the blank is taken from a blank with eight. No cell was tested for whether bonds still join the silica to the hafnia.", "check_against_measurements": "At this dose the method failed its check. With La, Al and Y, mean shifts from the blank were 0.37 V off, where predicting no shift gives 0.29, though the three came out in the measured order. From the stack with no layer, which wasn't the check's zero, they were 0.20 V off. The measured values were interpolated or scaled from other doses, and the other elements and quantities are unchecked at this one. Measured with Sr alone, in other stacks: the most negative of five caps of unknown dose (Kirsch et al., Applied Physics Letters, 2008), whose shifts were 0.25 to 0.6 V in size (Sivasubramani et al., VLSI Symposium 2007). No measured shift was compared for Zr.", "limits": "There is no silicon channel, gate metal or fixed charge, and the layer was put at the interface by hand. The potentials have no explicit long-range electrostatics. PET-MAD's energies favour large dipoles more than r²SCAN's do, so it probably exaggerates differences between layers. The slab's free faces can set its gap. The melt's height is fixed by an assumed volume for each oxide, which the added thickness mostly repeats.", "note": "This is one small glass. Its step scatters from glass to glass by 0.6 to 1.2 V, depending on the layer, so only the mean of many is a prediction. A state's shares are as the DFT code divides it among the atoms, and another division would give other shares.", "zero_of_the_shifts": "The blank only adds HfO₂ to HfO₂, which should shift nothing, yet its vacuum step lies 0.41 ± 0.05 V from that of the stack with no layer, for an unknown cause. So the zero of these shifts is unsure by about that much, and those from the blank were mostly more negative than the measured ones.", "threshold_shift_of_all_cells_V": {"mean": -0.906, "standard_error": 0.074, "cells": 127, "mean_from_the_stack_with_no_layer": -0.501}, "r2SCAN": {"vacuum_step_hafnia_less_silica_eV": -0.784, "slab_gap_eV": 3.811, "highest_filled_state_shares": {"O": 0.95, "Si": 0.03, "Hf": 0.01, "Zr": 0.01, "Sr": 0.01}, "lowest_empty_state_shares": {"O": 0.42, "Si": 0.01, "Hf": 0.1, "Zr": 0.45, "Sr": 0.02}, "threshold_shift_V": -1.193, "largest_force_left_eV_per_angstrom": 0.105, "dopants": {"Sr": {"effective_coordination_number": 5.28, "oxygen_bond_angstrom": 2.506, "share_of_its_oxygens_on_Si": 0.36, "share_of_its_oxygens_on_Hf": 0.52}, "Zr": {"effective_coordination_number": 5.3, "oxygen_bond_angstrom": 2.081, "share_of_its_oxygens_on_Si": 0.28, "share_of_its_oxygens_on_Hf": 0.56}}, "Si_O_Si_bridges": 43, "oxygens_on_one_Si": 10, "O_O_bonds": 0}, "structure_from_the_learned_potentials": {"cell_angstrom": [10.5, 10.5, 31.0], "elements": "O O Si O Si O O O O O Si Si O O O O O O O Si O O Si O O O O O Si O O O O Si O Si O Si O O Si O O O Si O O O Si O Si Si Si Si Si O O O O O O O O O Si Si Si Si O Si O Si Hf O O O Hf Hf O O O O O O Hf Hf O O O O O O O O O O O O O O O Hf Hf O O Hf Hf O O Hf Hf O O O Hf O O Hf Hf Hf O Hf O O O O O Hf O O Hf Hf O Hf O O O O Hf Hf O O Hf Hf O O O Zr Zr O Sr Zr Zr O O Sr Zr O Sr Sr O O O Sr O Sr O O O O O O O Zr", "tags": "000100110111100000111011001101010000010101100100101111111100111110000000112212212121222121111221222222112111122221221122112121122211211112121112111111111111111111111111111111", "positions_angstrom": [[3.497, 2.172, 6.541], [4.709, 10.22, 8.868], [0.591, 2.062, 8.903], [7.389, 2.56, 9.46], [2.102, 1.363, 6.551], [1.678, 7.81, 5.444], [0.9, 2.04, 10.486], [4.092, 6.002, 10.755], [9.574, 1.588, 8.56], [8.594, 0.775, 10.91], [6.842, 3.968, 10.001], [9.257, 5.166, 11.794], [5.426, 3.814, 10.823], [1.025, 2.388, 5.886], [9.637, 4.157, 6.634], [4.038, 8.484, 6.096], [7.383, 0.137, 8.51], [5.687, 0.768, 6.701], [5.748, 0.904, 11.127], [4.054, 4.517, 11.31], [9.762, 6.386, 10.821], [10.448, 8.305, 9.176], [4.668, 0.996, 9.865], [7.956, 4.566, 10.993], [1.365, 6.654, 7.824], [8.922, 6.267, 8.255], [7.933, 8.072, 10.055], [2.346, 7.929, 10.103], [2.509, 8.99, 6.202], [8.058, 10.314, 13.301], [2.26, 10.498, 5.676], [2.632, 3.894, 10.827], [4.19, 7.248, 8.472], [8.236, 1.189, 9.378], [9.948, 6.637, 5.909], [6.011, 10.142, 7.843], [7.526, 5.428, 6.214], [3.91, 7.418, 10.054], [5.747, 3.474, 6.616], [4.392, 1.817, 13.36], [4.978, 2.168, 7.156], [3.153, 7.563, 13.087], [0.027, 4.129, 11.829], [4.911, 2.234, 8.799], [9.001, 5.64, 6.763], [4.593, 9.821, 13.161], [5.216, 6.1, 6.576], [1.629, 1.094, 8.1], [1.324, 3.214, 11.578], [0.963, 3.523, 8.263], [4.571, 0.679, 12.255], [9.158, 7.257, 9.539], [8.032, 2.847, 14.802], [3.395, 3.068, 13.703], [4.579, 8.196, 12.679], [4.717, 8.41, 11.043], [3.43, 3.368, 15.253], [4.031, 4.413, 12.956], [6.573, 4.87, 8.669], [2.074, 9.091, 7.754], [8.034, 2.439, 13.21], [6.665, 3.464, 15.444], [10.345, 1.053, 12.782], [9.167, 3.981, 15.3], [8.797, 1.093, 12.554], [6.244, 4.941, 7.062], [4.938, 7.596, 7.104], [1.471, 7.997, 8.749], [6.199, 8.6, 7.376], [1.042, 6.544, 6.225], [1.518, 5.007, 5.941], [0.704, 3.779, 6.661], [0.653, 6.4, 20.32], [5.116, 2.555, 20.981], [6.379, 6.48, 23.741], [9.879, 3.957, 23.552], [6.407, 4.084, 21.41], [8.129, 5.365, 24.034], [8.125, 9.244, 25.487], [8.087, 9.887, 21.728], [6.379, 3.956, 23.55], [8.104, 5.208, 21.96], [2.879, 6.479, 23.743], [10.152, 9.656, 16.056], [4.628, 5.366, 24.033], [1.127, 0.117, 24.019], [8.132, 6.805, 25.554], [8.054, 2.68, 21.187], [9.878, 1.236, 23.733], [2.88, 2.318, 19.208], [1.284, 7.969, 21.386], [10.089, 10.341, 19.805], [4.805, 5.166, 21.89], [4.626, 9.245, 25.491], [4.629, 6.804, 25.556], [0.964, 5.182, 21.848], [6.376, 9.208, 23.538], [4.627, 3.991, 25.502], [9.879, 6.482, 23.732], [4.627, 1.549, 25.548], [9.879, 9.211, 23.536], [6.38, 7.954, 25.124], [1.282, 0.237, 16.228], [4.617, 10.416, 21.859], [2.879, 9.206, 23.537], [8.203, 6.251, 19.023], [9.629, 3.813, 21.463], [0.62, 2.597, 20.851], [3.36, 0.781, 16.799], [1.128, 5.365, 24.032], [9.879, 7.953, 25.118], [1.129, 3.991, 25.504], [1.128, 1.548, 25.55], [6.757, 4.782, 19.46], [2.879, 7.954, 25.124], [2.878, 1.232, 23.732], [8.623, 1.553, 15.624], [4.592, 1.111, 19.803], [9.879, 2.698, 25.131], [6.378, 2.698, 25.13], [0.586, 1.289, 17.924], [4.482, 9.844, 15.852], [8.127, 3.991, 25.506], [9.702, 4.995, 19.797], [2.877, 3.955, 23.548], [6.908, 7.588, 19.828], [4.427, 7.964, 20.931], [4.627, 0.116, 24.018], [1.124, 6.804, 25.554], [6.378, 1.232, 23.735], [9.974, 9.183, 21.379], [1.24, 5.946, 17.014], [8.128, 1.549, 25.552], [2.964, 9.14, 21.477], [1.159, 10.483, 21.858], [5.762, 7.434, 13.382], [2.897, 10.313, 19.813], [1.127, 9.244, 25.49], [1.21, 1.026, 19.867], [8.128, 0.119, 24.018], [6.075, 10.269, 19.681], [5.366, 2.158, 18.153], [6.237, 8.978, 21.182], [2.878, 2.698, 25.128], [8.778, 5.731, 13.233], [1.381, 3.972, 17.192], [9.743, 6.383, 17.493], [10.173, 2.801, 16.762], [8.262, 9.943, 15.268], [2.013, 6.34, 18.879], [0.872, 10.028, 11.365], [3.434, 2.896, 17.284], [1.538, 7.841, 14.285], [2.639, 6.633, 15.874], [2.462, 9.498, 15.087], [8.081, 1.056, 19.447], [6.599, 3.79, 17.547], [8.095, 7.918, 15.047], [4.696, 6.827, 18.76], [8.026, 7.991, 12.43], [4.643, 8.288, 16.848], [6.391, 10.318, 15.821], [7.306, 5.77, 17.102], [2.931, 3.822, 21.206], [9.518, 7.57, 20.19], [4.774, 5.874, 15.122], [4.568, 4.555, 17.432], [0.26, 6.446, 15.181], [1.978, 2.742, 12.986], [3.426, 0.774, 10.994], [0.836, 1.872, 15.415], [8.435, 2.966, 17.914], [0.28, 8.468, 13.015], [8.821, 6.151, 15.464]]}, "structure_after_r2SCAN": {"cell_angstrom": [10.5, 10.5, 31.0], "elements": "O O Si O Si O O O O O Si Si O O O O O O O Si O O Si O O O O O Si O O O O Si O Si O Si O O Si O O O Si O O O Si O Si Si Si Si Si O O O O O O O O O Si Si Si Si O Si O Si Hf O O O Hf Hf O O O O O O Hf Hf O O O O O O O O O O O O O O O Hf Hf O O Hf Hf O O Hf Hf O O O Hf O O Hf Hf Hf O Hf O O O O O Hf O O Hf Hf O Hf O O O O Hf Hf O O Hf Hf O O O Zr Zr O Sr Zr Zr O O Sr Zr O Sr Sr O O O Sr O Sr O O O O O O O Zr", "tags": "000100110111100000111011001101010000010101100100101111111100111110000000112212212121222121111221222222112111122221221122112121122211211112121112111111111111111111111111111111", "positions_angstrom": [[3.497, 2.172, 6.541], [4.709, 10.22, 8.868], [0.591, 2.062, 8.903], [7.392, 2.555, 9.46], [2.102, 1.363, 6.551], [1.678, 7.81, 5.444], [0.928, 2.042, 10.475], [4.138, 6.028, 10.733], [9.574, 1.588, 8.56], [8.616, 0.726, 10.873], [6.855, 3.966, 9.988], [9.283, 5.172, 11.734], [5.449, 3.818, 10.814], [1.025, 2.388, 5.886], [9.637, 4.157, 6.634], [4.038, 8.484, 6.096], [7.383, 0.137, 8.51], [5.687, 0.768, 6.701], [5.791, 0.914, 11.094], [4.076, 4.54, 11.259], [9.772, 6.407, 10.784], [10.448, 8.305, 9.176], [4.686, 0.996, 9.855], [7.986, 4.575, 10.943], [1.365, 6.654, 7.824], [8.922, 6.267, 8.255], [7.913, 8.078, 10.002], [2.36, 7.938, 10.094], [2.509, 8.99, 6.202], [8.072, 10.294, 13.25], [2.26, 10.498, 5.676], [2.658, 3.919, 10.76], [4.19, 7.248, 8.472], [8.236, 1.189, 9.378], [9.948, 6.637, 5.909], [6.011, 10.142, 7.843], [7.526, 5.428, 6.214], [3.928, 7.444, 10.046], [5.747, 3.474, 6.616], [4.443, 1.855, 13.314], [4.978, 2.168, 7.156], [3.127, 7.676, 12.885], [0.066, 4.156, 11.765], [4.911, 2.234, 8.799], [9.001, 5.64, 6.763], [4.677, 9.849, 13.136], [5.216, 6.1, 6.576], [1.629, 1.094, 8.1], [1.36, 3.239, 11.527], [0.963, 3.523, 8.263], [4.631, 0.704, 12.234], [9.156, 7.276, 9.514], [8.108, 2.829, 14.662], [3.435, 3.098, 13.634], [4.604, 8.237, 12.612], [4.785, 8.445, 10.981], [3.486, 3.397, 15.174], [4.044, 4.45, 12.899], [6.573, 4.87, 8.669], [2.074, 9.091, 7.754], [8.063, 2.423, 13.074], [6.744, 3.454, 15.294], [10.368, 1.036, 12.739], [9.264, 3.943, 15.117], [8.824, 1.051, 12.498], [6.244, 4.941, 7.062], [4.938, 7.596, 7.104], [1.471, 7.997, 8.749], [6.199, 8.6, 7.376], [1.042, 6.544, 6.225], [1.518, 5.007, 5.941], [0.704, 3.779, 6.661], [0.762, 6.363, 20.084], [5.216, 2.523, 20.78], [6.489, 6.462, 23.49], [9.989, 3.939, 23.3], [6.515, 4.036, 21.187], [8.238, 5.347, 23.782], [8.234, 9.226, 25.236], [8.199, 9.867, 21.479], [6.488, 3.938, 23.299], [8.212, 5.179, 21.709], [2.988, 6.461, 23.492], [10.277, 9.596, 16.002], [4.738, 5.348, 23.782], [1.237, 0.099, 23.768], [8.241, 6.787, 25.302], [8.163, 2.647, 20.922], [9.987, 1.218, 23.482], [2.987, 2.275, 19.05], [1.393, 7.939, 21.132], [10.21, 10.284, 19.568], [4.923, 5.159, 21.621], [4.736, 9.227, 25.24], [4.738, 6.786, 25.306], [1.068, 5.17, 21.612], [6.485, 9.19, 23.287], [4.736, 3.973, 25.252], [9.988, 6.464, 23.48], [4.736, 1.531, 25.297], [9.988, 9.193, 23.285], [6.489, 7.936, 24.873], [1.411, 0.18, 16.157], [4.712, 10.405, 21.603], [2.988, 9.188, 23.286], [8.324, 6.228, 18.843], [9.734, 3.777, 21.229], [0.736, 2.564, 20.666], [3.506, 0.745, 16.688], [1.237, 5.347, 23.781], [9.988, 7.935, 24.868], [1.239, 3.973, 25.253], [1.237, 1.53, 25.299], [6.864, 4.77, 19.252], [2.988, 7.936, 24.873], [2.987, 1.214, 23.481], [8.707, 1.524, 15.46], [4.699, 1.053, 19.627], [9.988, 2.68, 24.88], [6.487, 2.68, 24.879], [0.678, 1.298, 17.773], [4.618, 9.789, 15.75], [8.236, 3.973, 25.255], [9.818, 4.954, 19.57], [2.986, 3.937, 23.297], [7.024, 7.567, 19.628], [4.554, 7.934, 20.754], [4.736, 0.098, 23.767], [1.233, 6.786, 25.303], [6.487, 1.214, 23.484], [10.08, 9.142, 21.141], [1.375, 5.886, 16.832], [8.237, 1.531, 25.301], [3.067, 9.088, 21.239], [1.27, 10.45, 21.62], [5.747, 7.446, 13.347], [2.997, 10.256, 19.573], [1.236, 9.226, 25.239], [1.322, 0.988, 19.698], [8.237, 0.101, 23.767], [6.186, 10.23, 19.448], [5.498, 2.135, 17.985], [6.353, 8.961, 20.965], [2.988, 2.68, 24.877], [8.786, 5.726, 13.162], [1.479, 3.921, 17.016], [9.891, 6.376, 17.337], [10.296, 2.762, 16.564], [8.392, 9.895, 15.206], [2.154, 6.28, 18.684], [0.992, 10.029, 11.408], [3.566, 2.86, 17.161], [1.587, 7.833, 14.19], [2.75, 6.61, 15.688], [2.57, 9.459, 14.993], [8.198, 0.984, 19.19], [6.719, 3.743, 17.395], [8.189, 7.888, 14.928], [4.814, 6.73, 18.657], [8.029, 7.991, 12.369], [4.722, 8.226, 16.732], [6.542, 10.235, 15.832], [7.439, 5.733, 16.919], [3.044, 3.832, 20.961], [9.617, 7.53, 19.988], [4.915, 5.836, 15.065], [4.686, 4.527, 17.31], [0.372, 6.366, 15.024], [2.018, 2.768, 12.926], [3.462, 0.788, 10.996], [0.95, 1.762, 15.262], [8.555, 2.931, 17.722], [0.261, 8.471, 12.988], [8.922, 6.122, 15.351]]}, "run_times": ["melt and quench of 2 cells with the learned potential PET-MAD, 64 runs (174 atoms): 2,868 to 5,263 s each on 4 vCPUs (AMD EPYC, Intel Xeon).", "r²SCAN relaxation, 127 runs (174 atoms): 126 to 1,047 s each on 16 vCPUs (AMD EPYC, Intel Xeon).", "HSE06 single point, 4 runs (174 atoms): 421 to 773 s each on 16 vCPUs (AMD EPYC)."]}